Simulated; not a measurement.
{"formula": "AgInS2", "space_group": "I-42d", "property": "relaxed structure and formation energy", "method": {"name": "r²SCAN", "program": "dft", "known_error": "On compounds other than oxides and halides in our tests, it missed measured formation enthalpies by 0.06 eV per atom and volumes by 1.6% on average. Its competing phases and elements may have used one too. Put on one zero, their energies agreed within 0.13 meV per atom in nine of ten, but about one magnetic run in fifty ended in another state."}, "notes": ["A learned potential took the relaxation's first steps, and DFT finished it. No distortion of lower symmetry was looked for, except any that an order of spins or orbitals brings, so the crystal may be unstable against one.", "The hull is built from a list of measured and predicted phases of these elements, in the same method. Most of those were relaxed by a learned potential and then loosely by DFT, which in a few left the potential's cell as it was.", "In our tests the cohesive energies of 22 transition metals missed by 0.4 eV per atom on average, and a compound carries its elements' errors in proportion.", "The formation energy is relative to fcc Ag, tetragonal In and orthorhombic S₈.", "r²SCAN puts Cu's and Ag's filled d levels too high, so such a compound's gap is typically 0.6 to 1.1 eV too narrow, and can close."], "structure": {"cell": {"a": 5.897, "c": 11.328}, "sites": [["Ag", "4a", 0, 0, 0], ["In", "4b", 0, 0, 0.5], ["S", "8d", 0.2618, 0.25, 0.125]], "relaxed_in": "r²SCAN", "before_relaxation": {"source": "a measured one from the Crystallography Open Database", "space_group": "I-42d", "cell": {"a": 5.876, "c": 11.198}, "sites": [["Ag", "4a", 0, 0, 0], ["In", "4b", 0, 0, 0.5], ["S", "8d", 0.2639, 0.25, 0.125]]}}, "values": {"formation_energy_eV_per_atom": -0.576, "energy_above_hull_meV_per_atom": 0, "cohesive_energy_eV_per_atom": 3.37, "band_gap_eV": 0.82, "gap_is_direct": true, "least_direct_gap_eV": 0.82, "density_g_per_cm3": 4.84, "volume_Å3_per_atom": 24.62, "magnetic_order": "none", "dimensions_of_bonding": 3, "is_polar": false, "nearest_neighbours_Å": {"In–S": 2.48, "Ag–S": 2.56}, "neighbours": {"Ag": "4 S at 2.56 Å [AgS₄ tetrahedron]", "In": "4 S at 2.48 Å [InS₄ tetrahedron]", "S": "2 In at 2.48 Å and 2 Ag at 2.56 Å"}, "lowest_mixture_of_other_formulas": [{"formula": "AgIn5S8", "space_group": "F-43m", "share_of_atoms": 0.7, "formation_energy_eV_per_atom": -0.725, "structure_is_from": "the Materials Project"}, {"formula": "Ag2S", "space_group": "Cmcm", "share_of_atoms": 0.3, "formation_energy_eV_per_atom": -0.125, "structure_is_from": "the Materials Project"}], "energy_above_that_mixture_meV_per_atom": -31}, "measured": ["Measured at an unlisted temperature: a = 5.876 Å and c = 11.198 Å (Vaipolin et al., Crystal Research and Technology, 1988; COD 1509402). The relaxed volume is 1.9% larger. In the measured cell, the relaxed fractional coordinates put every atom within 0.02 Å of its measured place.", "The measured band gap is 1.87 eV, at room temperature, taken here to be of the form with space group I-42d (quoted by Baimuratov et al., arXiv:1904.04016, 2019).", "A measured gap includes the effects of vibrations and of spin–orbit coupling, which usually narrow it, and an optical one is lower again by the exciton's binding. Where the gap is indirect, a value that isn't said to be direct or indirect may be the lowest direct gap.", "Measured: band gap 1.87 eV (chalcopyrite, direct).", "Measured: band gap 1.9 eV (chalcopyrite).", "Measured: band gap 1.87 eV (tetragonal chalcopyrite).", "Measured: band gap 1.9 eV (chalcopyrite, 298 K, low-temperature form).", "Measured: band gap 1.87 eV (300 K).", "Measured: density 4.92 g/cm³ (laforetite).", "Measured: density 5 g/cm³ (chalcopyrite, X-ray).", "Measured: volume 24.16 Å³/atom (diffraction)."], "notes_on_the_results": {"notes": ["Through its 4 S, Ag shares corners with 4 Ag (Ag–S–Ag 106°) and 8 In. Through its 4 S, In shares corners with 8 Ag and 4 In (In–S–In 111°).", "Another structure of this formula, a measured one (COD 1509403) in space group Pna2_1, lies 1 meV per atom above the crystal, which counts as a tie, and has nearly the same volume.", "The relaxed crystal is itself among the listed phases, one from the Materials Project, and the Materials Project or the COD lists a sample in its space group.", "No moments survive from a start with parallel spins.", "The band gap is direct, at Γ."]}, "run_times": {"relaxation_and_ground_state": ["r²SCAN single point, 3 runs (8 atoms): from 5 s (200 k-points) to 18 s (256 k-points) on 4 vCPUs, summing to 30 s.", "r²SCAN relaxation (8 atoms, 5×5×5 k-mesh, 5 steps): 7 s on 4 vCPUs (AMD EPYC).", "r²SCAN single point with band energies, 2 runs (8 atoms, 147 k-points): 5 s (bands at 3 k-points) and 38 s (bands at 70 k-points) on 4 vCPUs.", "Together these used 5.3 vCPU-minutes."]}}